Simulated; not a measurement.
{"formula": "BaAs3", "space_group": "C2/m", "property": "dilute substitutional solute", "of": {"solute": "Cu"}, "method": {"name": "r²SCAN+rVV10 supercell, relaxed in a fixed cell and corrected for its strain", "program": "dft", "known_error": "In pure non-magnetic metals, plain r²SCAN missed 22 measured heats of solution by 0.13 eV on average and up to 0.5, 32 changes of volume by 0.6 Å³ and up to 3.8, with transition metals' the worst, and 18 bindings with a vacancy by 0.07 eV and up to 0.2, and all three heats at saturation were 0.3 to 0.7 eV too high; no compound was checked."}, "notes": ["One atom of Cu took the place of one of As or Ba in a supercell of 48 atoms that repeats every 10.2 Å, and the atoms were relaxed in the fixed cell. Each of three unlike sites was calculated.", "An element's sites are numbered in the order in which the structure lists them."], "caution": "The crystal's structure or ground state is in some doubt; see the notes after the results.", "values": {"replaces": "As", "site": ["As", "4i", 0.4953, 0, 0.2027], "heat_of_solution_from_its_element_eV": 0.84, "chemical_potential_of_the_replaced_atom_for_that_heat_from_its_element_eV": -0.2, "heat_of_solution_at_saturation_eV": 0.96, "change_of_volume_Å3_per_solute_atom": -1.9}, "structure": {"cell": {"a": 10.164, "b": 7.783, "c": 6.046, "beta": 113.39}, "sites": [["Ba", "4i", 0.1634, 0, 0.3371], ["As", "4i", 0.4953, 0, 0.2027], ["As", "8j", 0.1391, 0.2348, 0.8173]], "relaxed_in": "r²SCAN+rVV10", "starting_structure": "a calculated one from the Materials Project"}, "ground_state": {"method": "r²SCAN+rVV10", "program": "dft", "energy_above_hull_meV_per_atom": 0, "magnetic_order": "none"}, "notes_on_the_results": {"notes": ["Its heat of solution on As1 is 0.84 eV, counted from fcc Cu (space group Fm-3m). That is for the growth of the host that favours the solute most, with a chemical potential, counted from the element at 0 K, of −0.20 eV for As, in equilibrium with solid BaAs₂ from the Materials Project. The heat would be 0.97 eV on As2 and 1.22 eV on Ba, in the growth that favours each. So those differences needn't be site preferences. The Cu prefers the site of As1 to that of Ba by 0.88 eV where the host is grown poorest in As, and the site of As1 to that of Ba by 0.22 eV where it is poorest in Ba. At saturation the heat on As1 is 0.96 eV, with chemical potentials, counted from the elements at 0 K, of −0.13 eV for Cu and −0.20 eV for As, in equilibrium with solid BaAs₂ from the Materials Project and solid Ba₂Cu₃As₄ (structure by analogy). That heat depends on how stable solid Ba₂Cu₃As₄ really is, for which only a predicted structure was used. The higher the heat at saturation, the less dissolves.", "With the Cu on As1, relaxing moves the nearest atoms: 3 As by between 0.31 Å inwards and 0.13 Å outwards. The Cu ends 0.57 Å off the site, and as nearest neighbours has 3 As at 2.32 to 2.35 Å. By the cell's stress and the host's bulk modulus, each atom of Cu would shrink the crystal by 1.9 Å³, or 7% of a mean atom's volume. The Cu has next to no moment.", "On As2 the Cu would change the volume by +0.0 Å³, ends 0.78 Å off the site, and has 2 As at 2.25 to 2.29 Å. On Ba it would change the volume by −6.7 Å³, ends 1.56 Å off the site, and has 4 As at 2.34 to 2.62 Å.", "No site between the atoms was calculated. Each cell was relaxed again after the Cu had been pushed 0.3 Å off its place, so that no symmetry could hold it. That gained no more than 0.02 eV. A lower form may still have been missed. Zero-point motion and the entropy of vibrations are left out.", "The remaining notes are on the crystal's structure and ground state.", "Learned potentials relaxed some other structures of this formula and put them higher, and DFT didn't calculate them, so one may still be lower."]}, "run_times": {"this_property": ["Choice of a supercell: 2 s on 16 vCPUs (Intel Xeon).", "r²SCAN+rVV10 single point, 9 runs: from 13 s (8 atoms, 720 k-points) to 6.6 min (48 atoms, 120 k-points) on 16 vCPUs (AMD EPYC), summing to 18 min.", "r²SCAN+rVV10 relaxation in a fixed cell, 9 runs (48 atoms, 20 k-points): from 53 s (6 steps) to 3.0 min (10 steps) on 16 vCPUs (AMD EPYC), summing to 16 min.", "Together these used 8.9 vCPU-hours.", "Its runs, timed or not, include those on the perfect crystal, but not any shared ones behind its elements' energies and its competing phases."]}}